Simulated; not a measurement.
{"subject": "A step of wet etching: the Ge–O bond of Ge(OH)₂F–OSiH₃, attacked in water by water, with 3 further water molecules", "context": "The cluster is a free molecule that stands for one site of SiGe's oxide, with no lattice to hold it. The etchant is met in rinses and every aqueous bath. Clusters and etchants are crossed systematically, so this needn't be a workable etch, and one step's rate isn't a film's etch rate.", "cluster_smiles": "[OH][Ge:1]([OH])([F])[O:2][SiH3]", "etchant_smiles": "[OH2:3]", "numbered_atoms": "1 is the centre, 2 leaves it, and 3 or an atom like it attacks. Protons on N, O, S and halogens are free to move, so the names are of the starting forms.", "total_charge": 0, "method": {"search": "A learned potential (OrbMol-v2), with a correction for the solvent that we fitted to DFT, searched at random for the complexes, intermediates and saddles, with protons passing directly or by way of the other molecules. It kept only paths on which the named etchant breaks the named bond, though a water may bind the centre too, and which leave the cluster's other bonds whole. So an attack by another of the molecules, on another bond or on a capping group may be faster. Most of that search ran on a quicker network that we taught to copy the potential, which then refined the lowest. All structures are closed shells, so no path by way of radicals, or of the solid's own electrons and holes, was searched.", "structures_and_vibrations": "B3LYP-D4 in PySCF, in a C-PCM continuum of water with SMD's radii (but at least 2 Å for metals), then converged the lowest candidates, followed each saddle downhill to both its ends by relaxations in short steps, and gave the vibrations, by differences of its forces. Its basis is def2-SVP on H to F, and def2-TZVP on heavier atoms without the main groups' f functions, with diffuse functions on N, chalcogens and halogens. Every structure, vibration and energy here is from DFT or beyond. ", "energies": "Final energies are single points by PySCF, in the def2-TZVPD basis with density fitting, in SMD's continuum of water at 25 °C, with SMD18's radii for Br and I and at least 2 Å for each metal. Elements past Kr have def2's scalar-relativistic core potentials, and there is no other relativity, no spin–orbit coupling and no counterpoise correction. The second continuum is C-PCM, with 1.2 times the van der Waals radii (1.32 Å for H, and at least 2.4 Å for metals) and no surface tensions. The values in a vacuum are on the same structures. There most ions with two or more negative charges don't bind their last electrons, which only the basis holds in. CCSD(T) is a composite estimate of its basis limit in a vacuum, with ωB97M-V's solvation energy added: Hartree–Fock in quadruple zeta, MP2's correlation extrapolated from triple and quadruple zeta (both by PySCF), and Psi4's DLPNO-CCSD(T) less its local MP2 in triple zeta, with its normal cut-offs, but for a tight one on pairs and looser ones on triples. The bases are jun-cc-pV(n+d)Z for H, B to F and Al to Cl, cc-pwCVnZ for the d block, and aug-cc-pwCVnZ less its highest diffuse shell for the heavier p block, with core potentials from Cu on. The d block's outer cores and the heavier p block's d shells are correlated, and other cores are frozen. On 14 small reactions of ours, the local approximation was 0.014 eV (0.6% of their mean size) from canonical CCSD(T) on average, and at most 0.04 eV (3%), and bound every complex a little too weakly.", "charges_and_bond_orders": "Charges, Wiberg's bond orders (both in intrinsic atomic orbitals) and frontier levels are ωB97M-V's in SMD. Atoms are numbered by their lines in that point's own structure, and angles are in degrees.", "free_energies": "A free energy adds to each method's energy the zero-point and thermal terms of a rigid rotor and harmonic oscillator, with Grimme's free-rotor entropy for soft modes, at 1 mol/L. Each state is the lowest arrangement that was found for it, with no symmetry number or entropy of conformers, so values are for one bond. Changes of conformer and of hydrogen bonds, the moves of protons away from an intermediate's centre or within the reactants' and products' complexes, and a metal's uptake of water are all taken to be fast.", "barriers_and_rates": "The barrier is the largest rise in free energy along the path, from the separate reactants, their complex, or any intermediate that is reached before that rise's top. B3LYP-D4, with estimated thermal terms, judges which minima off the path are so reached. But where such a minimum seemed deep enough to raise the barrier, and its way in lay within about 30 kJ/mol of that top, ωB97M-V at 25 °C settles it for all methods. Every method's barrier is along the path that is lowest by ωB97M-V, which needn't be its own lowest. Rates are Eyring's, with no tunnelling or recrossing. The continuum is that of pure water at 25 °C at every temperature, which is a rough stand-in for a hot or concentrated bath, and its own entropy is counted in the energy. Bringing molecules together costs a gas's entropy here, so a barrier from the separate reactants probably grows too fast with temperature, by roughly 15 kJ/mol in 100 K, and these rates give no reliable activation energy."}, "known_errors": "These calculations missed their check against measurements, in every method. On 31 measured rates of molecules in water, ωB97M-V's barriers are 13 kJ/mol (17%) off on average, which is over a hundredfold in rate. It orders 49 of 53 clearly different pairs of molecules' rates rightly, but its differences are about as far off as the measured ones are large. Against 19 etch rates of Si, Ge and their compounds, each taken as one site's barrier, it's 27 kJ/mol (30%) off, and orders only 16 of 21 clear pairs rightly, so it doesn't predict selectivities. Its 22 activation energies are 30 kJ/mol (51%) too low on average. No molecule tested an oxidation, fluoride's attack on Si, or any bond of Si or Ge but Si–O, and nothing tested HfO₂, ZrO₂, a low-k film or any III–V compound but AlN. In our own tests, three new searches in place of the one, with an earlier and less thorough way of following them up, moved 102 barriers by 4 kJ/mol (6%) on average, 13 of them by over 10, and by at most 26. Converging and vibrating the structures again in a triple-zeta basis on every atom moved 21 smaller cases' barriers by 1.2 kJ/mol (1.4%) on average, and by at most 4. The forces leave out the grid's response. Adding it, on a finer grid, moved 34 structures' free energies by 0.3 kJ/mol on average (0.4% of a typical barrier), and by at most 3.", "separate_reactants": {"about": "The zero of every level is the cluster alone at 1 mol/L, and the etchant together with its waters at 13.8 mol/L, which is pure water's 55.3 shared among such clusters, each in the continuum.", "cluster": {"centre": "Ge2", "centre's_charge": 1.88, "centre's_neighbours": [{"atoms": "Ge2–O5", "group": "O(Si), which leaves", "length_ang": 1.743, "bond_order": 0.77, "charge": -0.97, "hydrogen_bonds_accepted": 0}, {"atoms": "Ge2–O1", "group": "OH", "length_ang": 1.756, "bond_order": 0.81, "charge": -0.85, "hydrogen_bonds_accepted": 0, "angle_from_the_leaving_atom": 109}, {"atoms": "Ge2–O3", "group": "OH", "length_ang": 1.758, "bond_order": 0.81, "charge": -0.85, "hydrogen_bonds_accepted": 0, "angle_from_the_leaving_atom": 114}, {"atoms": "Ge2–F4", "group": "F", "length_ang": 1.76, "bond_order": 0.62, "charge": -0.57, "hydrogen_bonds_accepted": 0, "angle_from_the_leaving_atom": 105}], "highest_filled_eV": -11.279, "lowest_empty_eV": 0.424, "imaginary_modes_counted_as_real_per_cm": ["40i", "33i"]}, "etchant_with_its_waters": {"molecules": "4 H₂O", "highest_filled_eV": -11.552}}, "mechanism": "associative: the centre takes a new group, and the bond breaks afterwards", "lowest_path_found": [{"point": "the reactants' complex", "molecules": "GeSiH₅O₃F + 4 H₂O", "free_energy_at_25_C_kJ_per_mol": {"ωB97M-V": 11.9, "PBE0-D3(BJ)": 6.3, "r²SCAN-D4": 4.4, "LC-ωPBE-D3(BJ)": 11.6, "ωB97M-V in C-PCM": 12.4}, "energy_without_thermal_terms_by_ωB97M-V_kJ_per_mol": -42.9, "centre": "Ge2", "centre's_charge": 1.85, "centre's_neighbours": [{"atoms": "Ge2–O5", "group": "O(Si), which leaves", "length_ang": 1.75, "bond_order": 0.76, "charge": -0.97, "hydrogen_bonds_accepted": 0}, {"atoms": "Ge2–O1", "group": "OH", "length_ang": 1.75, "bond_order": 0.84, "charge": -0.88, "hydrogen_bonds_accepted": 0, "angle_from_the_leaving_atom": 112}, {"atoms": "Ge2–O3", "group": "OH", "length_ang": 1.759, "bond_order": 0.8, "charge": -0.85, "hydrogen_bonds_accepted": 1, "angle_from_the_leaving_atom": 110}, {"atoms": "Ge2–F4", "group": "F", "length_ang": 1.761, "bond_order": 0.62, "charge": -0.57, "hydrogen_bonds_accepted": 0, "angle_from_the_leaving_atom": 105}]}, {"point": "saddle 1", "what": "Between the two ends of its descents, Ge2–O8 forms.", "unstable_mode_per_cm": "44i", "that_mode_mostly_changes": ["Ge2–O8"], "free_energy_at_25_C_kJ_per_mol": {"ωB97M-V": 18.0, "PBE0-D3(BJ)": 19.0, "r²SCAN-D4": 14.5, "LC-ωPBE-D3(BJ)": 21.8, "ωB97M-V in C-PCM": 17.3}, "energy_without_thermal_terms_by_ωB97M-V_kJ_per_mol": -39.8, "centre": "Ge2", "centre's_charge": 1.84, "centre's_neighbours": [{"atoms": "Ge2–O5", "group": "O(Si), which leaves", "length_ang": 1.75, "bond_order": 0.76, "charge": -0.97, "hydrogen_bonds_accepted": 0}, {"atoms": "Ge2–O1", "group": "OH", "length_ang": 1.761, "bond_order": 0.79, "charge": -0.84, "hydrogen_bonds_accepted": 1, "angle_from_the_leaving_atom": 113}, {"atoms": "Ge2–O3", "group": "OH", "length_ang": 1.752, "bond_order": 0.83, "charge": -0.88, "hydrogen_bonds_accepted": 0, "angle_from_the_leaving_atom": 115}, {"atoms": "Ge2–F4", "group": "F", "length_ang": 1.762, "bond_order": 0.62, "charge": -0.58, "hydrogen_bonds_accepted": 0, "angle_from_the_leaving_atom": 103}, {"atoms": "Ge2–O8", "group": "OH₂", "length_ang": 3.222, "bond_order": 0.03, "charge": -0.82, "hydrogen_bonds_accepted": 0, "angle_from_the_leaving_atom": 75}]}, {"point": "intermediate 1", "what": "an adduct", "molecules": "GeSiH₇O₄F + 3 H₂O", "free_energy_at_25_C_kJ_per_mol": {"ωB97M-V": -3.0, "PBE0-D3(BJ)": -0.2, "r²SCAN-D4": -10.9, "LC-ωPBE-D3(BJ)": -0.3, "ωB97M-V in C-PCM": -3.6}, "energy_without_thermal_terms_by_ωB97M-V_kJ_per_mol": -59.1, "centre": "Ge2", "centre's_charge": 1.78, "centre's_neighbours": [{"atoms": "Ge2–O5", "group": "O(Si), which leaves", "length_ang": 1.783, "bond_order": 0.7, "charge": -0.99, "hydrogen_bonds_accepted": 0}, {"atoms": "Ge2–O1", "group": "OH", "length_ang": 1.803, "bond_order": 0.71, "charge": -0.84, "hydrogen_bonds_accepted": 1, "angle_from_the_leaving_atom": 117}, {"atoms": "Ge2–O3", "group": "OH₂", "length_ang": 1.969, "bond_order": 0.43, "charge": -0.71, "hydrogen_bonds_accepted": 0, "angle_from_the_leaving_atom": 87}, {"atoms": "Ge2–F4", "group": "F", "length_ang": 1.854, "bond_order": 0.49, "charge": -0.63, "hydrogen_bonds_accepted": 0, "angle_from_the_leaving_atom": 93}, {"atoms": "Ge2–O9", "group": "OH", "length_ang": 1.787, "bond_order": 0.76, "charge": -0.87, "hydrogen_bonds_accepted": 0, "angle_from_the_leaving_atom": 121}]}, {"point": "saddle 2", "what": "Between the two ends of its descents, H17 moves from O10 to O7.", "unstable_mode_per_cm": "527i", "that_mode_mostly_changes": ["O10–H17", "O7–H17"], "free_energy_at_25_C_kJ_per_mol": {"ωB97M-V": 6.0, "PBE0-D3(BJ)": 2.4, "r²SCAN-D4": -10.9, "LC-ωPBE-D3(BJ)": 6.9, "ωB97M-V in C-PCM": 4.8}, "energy_without_thermal_terms_by_ωB97M-V_kJ_per_mol": -49.7, "note": "By ωB97M-V, with the thermal terms, it lies under a neighbouring minimum, and so is no barrier from that side.", "centre": "Ge2", "centre's_charge": 1.78, "centre's_neighbours": [{"atoms": "Ge2–O5", "group": "O(Si), which leaves", "length_ang": 1.79, "bond_order": 0.7, "charge": -0.99, "hydrogen_bonds_accepted": 0}, {"atoms": "Ge2–O1", "group": "OH", "length_ang": 1.803, "bond_order": 0.71, "charge": -0.84, "hydrogen_bonds_accepted": 1, "angle_from_the_leaving_atom": 121}, {"atoms": "Ge2–O3", "group": "OH", "length_ang": 1.806, "bond_order": 0.71, "charge": -0.84, "hydrogen_bonds_accepted": 1, "angle_from_the_leaving_atom": 118}, {"atoms": "Ge2–F4", "group": "F", "length_ang": 1.869, "bond_order": 0.48, "charge": -0.64, "hydrogen_bonds_accepted": 0, "angle_from_the_leaving_atom": 91}, {"atoms": "Ge2–O10", "group": "OH", "length_ang": 1.914, "bond_order": 0.51, "charge": -0.77, "hydrogen_bonds_accepted": 1, "angle_from_the_leaving_atom": 90}], "other_changing_bonds": [{"atoms": "O7–H17", "length_ang": 1.188, "bond_order": 0.44}, {"atoms": "O10–H17", "length_ang": 1.23, "bond_order": 0.4}]}, {"point": "intermediate 2", "what": "an adduct", "molecules": "GeSiH₆O₄F⁻ + H₃O⁺ + 2 H₂O", "free_energy_at_25_C_kJ_per_mol": {"ωB97M-V": 17.3, "PBE0-D3(BJ)": 13.7, "r²SCAN-D4": 1.4, "LC-ωPBE-D3(BJ)": 18.5, "ωB97M-V in C-PCM": 18.6}, "energy_without_thermal_terms_by_ωB97M-V_kJ_per_mol": -50.2, "centre": "Ge2", "centre's_charge": 1.76, "centre's_neighbours": [{"atoms": "Ge2–O5", "group": "O(Si), which leaves", "length_ang": 1.884, "bond_order": 0.54, "charge": -0.97, "hydrogen_bonds_accepted": 1}, {"atoms": "Ge2–O1", "group": "OH", "length_ang": 1.812, "bond_order": 0.69, "charge": -0.84, "hydrogen_bonds_accepted": 1, "angle_from_the_leaving_atom": 91}, {"atoms": "Ge2–O3", "group": "OH", "length_ang": 1.8, "bond_order": 0.73, "charge": -0.87, "hydrogen_bonds_accepted": 0, "angle_from_the_leaving_atom": 90}, {"atoms": "Ge2–F4", "group": "F", "length_ang": 1.883, "bond_order": 0.47, "charge": -0.65, "hydrogen_bonds_accepted": 0, "angle_from_the_leaving_atom": 180}, {"atoms": "Ge2–O10", "group": "OH", "length_ang": 1.812, "bond_order": 0.69, "charge": -0.84, "hydrogen_bonds_accepted": 1, "angle_from_the_leaving_atom": 91}]}, {"point": "saddle 3", "what": "Between the two ends of its descents, H20 moves from O8 to O5.", "unstable_mode_per_cm": "514i", "that_mode_mostly_changes": ["O8–H20", "O5–H20"], "free_energy_at_25_C_kJ_per_mol": {"ωB97M-V": 15.6, "PBE0-D3(BJ)": 13.2, "r²SCAN-D4": 1.2, "LC-ωPBE-D3(BJ)": 14.4, "ωB97M-V in C-PCM": 14.8}, "energy_without_thermal_terms_by_ωB97M-V_kJ_per_mol": -35.7, "note": "By ωB97M-V, with the thermal terms, it lies under a neighbouring minimum, and so is no barrier from that side.", "centre": "Ge2", "centre's_charge": 1.77, "centre's_neighbours": [{"atoms": "Ge2–O5", "group": "OH(Si), which leaves", "length_ang": 1.945, "bond_order": 0.45, "charge": -0.89, "hydrogen_bonds_accepted": 0}, {"atoms": "Ge2–O1", "group": "OH", "length_ang": 1.803, "bond_order": 0.7, "charge": -0.84, "hydrogen_bonds_accepted": 1, "angle_from_the_leaving_atom": 88}, {"atoms": "Ge2–O3", "group": "OH", "length_ang": 1.794, "bond_order": 0.73, "charge": -0.87, "hydrogen_bonds_accepted": 0, "angle_from_the_leaving_atom": 87}, {"atoms": "Ge2–F4", "group": "F", "length_ang": 1.859, "bond_order": 0.5, "charge": -0.64, "hydrogen_bonds_accepted": 0, "angle_from_the_leaving_atom": 179}, {"atoms": "Ge2–O9", "group": "OH", "length_ang": 1.793, "bond_order": 0.74, "charge": -0.88, "hydrogen_bonds_accepted": 0, "angle_from_the_leaving_atom": 88}], "other_changing_bonds": [{"atoms": "O5–H20", "length_ang": 1.197, "bond_order": 0.42}, {"atoms": "O8–H20", "length_ang": 1.216, "bond_order": 0.41}]}, {"point": "intermediate 3", "what": "an adduct", "molecules": "GeSiH₇O₄F + 3 H₂O", "free_energy_at_25_C_kJ_per_mol": {"ωB97M-V": 16.1, "PBE0-D3(BJ)": 17.1, "r²SCAN-D4": 6.5, "LC-ωPBE-D3(BJ)": 19.1, "ωB97M-V in C-PCM": 15.8}, "energy_without_thermal_terms_by_ωB97M-V_kJ_per_mol": -40.6, "centre": "Ge2", "centre's_charge": 1.78, "centre's_neighbours": [{"atoms": "Ge2–O5", "group": "OH(Si), which leaves", "length_ang": 2.017, "bond_order": 0.38, "charge": -0.85, "hydrogen_bonds_accepted": 0}, {"atoms": "Ge2–O1", "group": "OH", "length_ang": 1.792, "bond_order": 0.73, "charge": -0.86, "hydrogen_bonds_accepted": 0, "angle_from_the_leaving_atom": 84}, {"atoms": "Ge2–O3", "group": "OH", "length_ang": 1.804, "bond_order": 0.7, "charge": -0.84, "hydrogen_bonds_accepted": 1, "angle_from_the_leaving_atom": 87}, {"atoms": "Ge2–F4", "group": "F", "length_ang": 1.84, "bond_order": 0.51, "charge": -0.64, "hydrogen_bonds_accepted": 0, "angle_from_the_leaving_atom": 176}, {"atoms": "Ge2–O7", "group": "OH", "length_ang": 1.776, "bond_order": 0.78, "charge": -0.88, "hydrogen_bonds_accepted": 0, "angle_from_the_leaving_atom": 93}]}, {"point": "saddle 4", "what": "Between the two ends of its descents, Ge2–O5 breaks.", "unstable_mode_per_cm": "80i", "that_mode_mostly_changes": ["Ge2–O5"], "free_energy_at_25_C_kJ_per_mol": {"ωB97M-V": 25.0, "PBE0-D3(BJ)": 25.1, "r²SCAN-D4": 19.3, "LC-ωPBE-D3(BJ)": 29.6, "ωB97M-V in C-PCM": 22.6}, "energy_without_thermal_terms_by_ωB97M-V_kJ_per_mol": -30.7, "centre": "Ge2", "centre's_charge": 1.81, "centre's_neighbours": [{"atoms": "Ge2–O5", "group": "OH(Si), which leaves", "length_ang": 2.612, "bond_order": 0.11, "charge": -0.9, "hydrogen_bonds_accepted": 0}, {"atoms": "Ge2–O1", "group": "OH", "length_ang": 1.766, "bond_order": 0.79, "charge": -0.85, "hydrogen_bonds_accepted": 0, "angle_from_the_leaving_atom": 80}, {"atoms": "Ge2–O3", "group": "OH", "length_ang": 1.779, "bond_order": 0.76, "charge": -0.83, "hydrogen_bonds_accepted": 1, "angle_from_the_leaving_atom": 74}, {"atoms": "Ge2–F4", "group": "F", "length_ang": 1.783, "bond_order": 0.59, "charge": -0.6, "hydrogen_bonds_accepted": 0, "angle_from_the_leaving_atom": 170}, {"atoms": "Ge2–O8", "group": "OH", "length_ang": 1.752, "bond_order": 0.83, "charge": -0.88, "hydrogen_bonds_accepted": 0, "angle_from_the_leaving_atom": 84}]}, {"point": "the products' complex", "molecules": "GeH₃O₃F + SiH₄O + 3 H₂O", "free_energy_at_25_C_kJ_per_mol": {"ωB97M-V": 16.3, "PBE0-D3(BJ)": 9.0, "r²SCAN-D4": 8.2, "LC-ωPBE-D3(BJ)": 17.0, "ωB97M-V in C-PCM": 19.4}, "energy_without_thermal_terms_by_ωB97M-V_kJ_per_mol": -36.4, "centre": "Ge2", "centre's_charge": 1.84, "centre's_neighbours": [{"atoms": "Ge2–O5", "group": "OH(Si), which leaves", "length_ang": 3.602, "bond_order": 0, "charge": -0.9, "hydrogen_bonds_accepted": 1}, {"atoms": "Ge2–O1", "group": "OH", "length_ang": 1.761, "bond_order": 0.81, "charge": -0.89, "hydrogen_bonds_accepted": 0}, {"atoms": "Ge2–O3", "group": "OH", "length_ang": 1.761, "bond_order": 0.8, "charge": -0.89, "hydrogen_bonds_accepted": 0}, {"atoms": "Ge2–F4", "group": "F", "length_ang": 1.76, "bond_order": 0.62, "charge": -0.58, "hydrogen_bonds_accepted": 0}, {"atoms": "Ge2–O8", "group": "OH", "length_ang": 1.761, "bond_order": 0.8, "charge": -0.88, "hydrogen_bonds_accepted": 0}]}], "barrier": {"at_25_C_kJ_per_mol": {"ωB97M-V": 28.0, "PBE0-D3(BJ)": 25.3, "r²SCAN-D4": 30.2, "LC-ωPBE-D3(BJ)": 29.9, "ωB97M-V in C-PCM": 26.2}, "range_over_the_methods_kJ_per_mol": 4.9, "that_range_as_percent_of_ωB97M-V's_barrier": 18, "by_ωB97M-V_it_runs": "from intermediate 1 to saddle 4", "its_parts_by_ωB97M-V_kJ_per_mol": {"energy_in_a_vacuum": 25.6, "the_continuum": 2.8, "zero_point_energy": -2.7, "thermal_enthalpy": -2.2, "minus_T_times_entropy": 4.4}, "the_same_rise_by_the_structures'_B3LYP-D4_kJ_per_mol": 23.1}, "rates": [{"celsius": 25, "barrier_by_ωB97M-V_kJ_per_mol": 28.0, "log10_of_the_rate_per_second_in_pure_water": {"ωB97M-V": 7.9, "PBE0-D3(BJ)": 8.4, "r²SCAN-D4": 7.5, "LC-ωPBE-D3(BJ)": 7.6, "ωB97M-V in C-PCM": 8.2}}, {"celsius": 80, "barrier_by_ωB97M-V_kJ_per_mol": 34.5, "log10_of_the_rate_per_second_in_pure_water": {"ωB97M-V": 7.8, "PBE0-D3(BJ)": 7.7, "r²SCAN-D4": 8.3, "LC-ωPBE-D3(BJ)": 7.1, "ωB97M-V in C-PCM": 8.1}}, {"celsius": 160, "barrier_by_ωB97M-V_kJ_per_mol": 48.3, "log10_of_the_rate_per_second_in_pure_water": {"ωB97M-V": 7.1, "PBE0-D3(BJ)": 7.1, "r²SCAN-D4": 7.8, "LC-ωPBE-D3(BJ)": 6.6, "ωB97M-V in C-PCM": 7.4}}], "net_reaction": {"about": "That bond's reaction with the neutral reagent, between separate molecules in the continuum with no explicit water, each at 1 mol/L but for water, which is pure. Against eight measured equilibria, ωB97M-V's net reactions are 28 kJ/mol (109%) too favourable for the four in which HF replaces a borate's OH, and 6 (47%) off on average for the rest.", "smiles": "O + [OH][Ge]([OH])([F])[O][SiH3] >> O[SiH3] + [OH][Ge]([OH])([OH])[F]", "free_energy_at_25_C_kJ_per_mol": {"ωB97M-V": -3.4, "PBE0-D3(BJ)": -3.7, "r²SCAN-D4": -5.0, "LC-ωPBE-D3(BJ)": -1.7, "CCSD(T)": -2.1, "ωB97M-V in C-PCM": -1.2}, "energy_without_thermal_terms_by_ωB97M-V_kJ_per_mol": 10.1}, "other_saddles_or_held_points": {"about": "These are the structures' own B3LYP-D4 energies, with no thermal terms, above the reactants' complex. None is on the paths above.", "list": [{"between": ["the products' complex", "intermediate 1"], "is_a_saddle": true, "energy_kJ_per_mol": 42.0, "changing_bonds_ang": ["Ge–O 2.00", "O–H 1.29", "O–H 1.14", "O–H 1.61"]}, {"between": ["the products' complex", "intermediate 2"], "is_a_saddle": true, "energy_kJ_per_mol": 46.9, "changing_bonds_ang": ["Ge–O 1.92", "O–H 1.60", "O–H 1.17", "O–H 1.26"]}]}, "starts_in_the_search": 10584, "series": ["Ge–OSiH₃, with OH or F on the centre, in which what changes is the number of F groups on the centre", "Ge(OH)₂F–OSiH₃ with each etchant"], "structures_ang": {"the separate cluster": ["O -0.633 0.822 -1.717", "Ge 0.634 -0.098 -0.923", "O 2.183 0.728 -1.031", "F 0.801 -1.667 -1.704", "O 0.139 -0.452 0.711", "Si -1.137 -0.211 1.744", "H -0.406 1.087 -2.625", "H 2.908 0.235 -0.610", "H -2.384 -0.746 1.149", "H -0.810 -0.936 2.991", "H -1.296 1.237 2.016"], "the reactants' complex": ["O -0.721 -2.205 -0.838", "Ge -1.532 -0.682 -0.552", "O -0.833 0.747 -1.304", "F -3.138 -0.918 -1.236", "O -1.816 -0.400 1.152", "Si -2.131 0.803 2.243", "O 1.240 0.082 -2.805", "O 1.921 -0.132 1.434", "O 1.908 -1.660 -0.783", "O 0.911 2.161 0.351", "H 0.272 -2.101 -0.820", "H -0.103 0.510 -1.956", "H -2.320 2.098 1.546", "H -3.363 0.446 2.984", "H -0.990 0.900 3.182", "H 1.603 -0.590 -2.180", "H 1.023 -0.411 -3.612", "H 1.277 -0.484 2.067", "H 1.537 0.728 1.127", "H 1.989 -1.133 0.059", "H 2.598 -2.340 -0.754", "H 0.208 1.775 -0.220", "H 0.461 2.807 0.916"], "saddle 1": ["O -1.520 0.718 0.221", "Ge -0.673 0.746 -1.323", "O 0.857 1.598 -1.368", "F -1.710 1.735 -2.349", "O -0.692 -0.800 -2.143", "Si 0.256 -2.129 -2.418", "O -0.463 2.306 2.241", "O 1.281 -1.124 0.427", "O 1.888 1.564 1.114", "O -1.337 -1.695 1.399", "H 1.542 -0.259 0.800", "H 1.308 1.622 -0.479", "H -0.223 -2.706 -3.698", "H 1.682 -1.757 -2.553", "H 0.077 -3.129 -1.342", "H -0.933 1.814 1.528", "H -0.717 3.233 2.119", "H 0.452 -1.364 0.883", "H -1.509 -0.180 0.653", "H 2.683 2.055 1.371", "H 1.133 1.944 1.633", "H -1.599 -1.759 2.331", "H -1.781 -2.435 0.953"], "intermediate 1": ["O -0.969 -0.471 -1.218", "Ge -1.109 0.280 0.415", "O 0.437 1.422 -0.011", "F -2.575 -0.771 0.845", "O -0.119 -0.416 1.724", "Si -0.370 -1.723 2.702", "O 1.367 -1.942 -1.453", "O 2.675 0.119 -0.275", "O -2.019 1.800 0.652", "O 0.166 2.867 -2.199", "H -1.710 -1.084 -1.360", "H 0.328 1.981 -0.841", "H 0.885 -1.914 3.469", "H -1.486 -1.490 3.651", "H -0.647 -2.948 1.912", "H 0.507 -1.459 -1.452", "H 1.587 -2.072 -2.388", "H 2.319 -0.705 -0.700", "H 3.037 -0.165 0.579", "H -2.942 1.599 0.875", "H 1.323 0.932 -0.085", "H -0.242 3.730 -2.023", "H -0.443 2.429 -2.816"], "saddle 2": ["O -0.836 -1.354 0.504", "Ge -0.727 0.162 -0.467", "O 0.720 0.527 -1.484", "F -1.541 -0.701 -1.910", "O -2.040 1.378 -0.412", "Si -3.393 1.557 -1.341", "O 2.199 0.072 1.815", "O 3.278 0.117 -0.595", "O 1.174 -2.350 2.079", "O 0.092 0.980 1.057", "H -1.241 -2.054 -0.033", "H 0.571 0.215 -2.391", "H -4.298 0.387 -1.227", "H -4.094 2.757 -0.822", "H -3.057 1.779 -2.769", "H 0.820 -2.564 2.956", "H 1.173 0.552 1.456", "H 3.601 -0.737 -0.922", "H 2.384 0.233 -1.003", "H 0.394 -2.062 1.543", "H 1.940 -0.876 2.018", "H 0.141 1.946 0.979", "H 2.741 0.035 0.969"], "intermediate 2": ["O -1.259 1.094 1.102", "Ge 0.545 1.080 0.927", "O 1.597 0.783 2.357", "F 0.564 2.927 1.287", "O 0.514 -0.767 0.558", "Si 1.139 -2.024 1.430", "O 0.359 0.372 -3.009", "O -2.927 -0.067 -0.679", "O -0.862 -1.308 -1.525", "O 1.284 1.413 -0.692", "H -1.551 1.995 1.317", "H 1.796 1.620 2.806", "H 0.747 -3.263 0.711", "H 2.619 -1.966 1.503", "H 0.583 -2.075 2.804", "H -0.421 -0.700 -2.228", "H 1.089 -0.006 -3.524", "H -2.400 0.381 0.035", "H -3.574 -0.625 -0.220", "H -0.289 -1.155 -0.683", "H -1.764 -0.880 -1.278", "H 1.434 2.369 -0.781", "H 0.779 0.800 -2.217"], "saddle 3": ["O -1.152 -0.674 1.275", "Ge -0.210 -1.900 0.348", "O -0.849 -2.523 -1.208", "F -0.975 -3.294 1.311", "O 0.573 -0.441 -0.673", "Si 0.201 0.055 -2.226", "O -1.831 1.872 0.594", "O 2.037 0.988 0.606", "O 1.443 -2.310 0.909", "O 0.557 3.084 0.948", "H -1.729 -1.104 1.926", "H -1.399 -3.310 -1.064", "H -1.258 0.243 -2.377", "H 0.703 -0.914 -3.225", "H 0.894 1.353 -2.400", "H -1.615 0.927 0.791", "H -2.184 1.872 -0.308", "H 2.214 0.583 1.472", "H 1.504 1.840 0.777", "H 1.308 0.248 -0.028", "H 1.403 -3.055 1.529", "H -0.349 2.713 0.766", "H 0.712 3.746 0.257"], "intermediate 3": ["O 2.676 -0.326 -1.007", "Ge 1.175 0.652 -0.984", "O 1.008 2.020 0.180", "F 1.762 1.760 -2.331", "O 0.677 -0.564 0.546", "Si 1.594 -1.789 1.249", "O -0.251 0.179 -1.931", "O -2.362 -1.427 -0.987", "O -1.518 2.445 1.208", "O -1.638 -0.244 1.370", "H 3.298 0.010 -1.672", "H 1.292 2.844 -0.249", "H 2.845 -1.236 1.804", "H 0.743 -2.318 2.341", "H 1.870 -2.857 0.267", "H -0.877 -0.435 -1.490", "H -2.115 -0.621 0.595", "H -3.159 -1.256 -1.513", "H -2.267 -2.393 -0.979", "H -0.617 2.374 0.809", "H -2.067 2.856 0.522", "H -1.756 0.742 1.320", "H -0.312 -0.416 0.933"], "saddle 4": ["O -2.430 0.035 -1.678", "Ge -1.607 0.693 -0.260", "O -1.436 -0.317 1.195", "F -2.798 1.832 0.419", "O 0.030 -1.239 -0.898", "Si -0.221 -2.226 -2.206", "O 2.445 -0.519 -0.104", "O -0.288 1.718 -0.791", "O 1.625 1.791 1.118", "O 0.007 1.061 3.158", "H -3.372 -0.134 -1.507", "H -0.881 -1.081 0.951", "H 0.891 -3.207 -2.298", "H -0.275 -1.452 -3.471", "H -1.500 -2.940 -2.000", "H 2.268 0.341 0.348", "H 3.042 -0.304 -0.837", "H 0.968 -0.979 -0.648", "H 0.428 1.807 -0.106", "H 2.151 2.586 1.295", "H 1.127 1.585 1.953", "H 0.386 0.438 3.797", "H -0.558 0.513 2.567"], "the products' complex": ["O -2.257 0.935 -1.356", "Ge -2.222 -0.664 -0.621", "O -2.362 -0.686 1.135", "F -3.749 -1.375 -1.134", "O 0.133 -0.372 2.089", "Si 1.328 -1.514 1.989", "O 0.252 1.942 -1.256", "O -0.972 -1.750 -1.221", "O 1.317 -0.466 -1.992", "O 0.677 2.124 1.440", "H -1.364 1.373 -1.338", "H -1.462 -0.594 1.552", "H 2.241 -1.431 3.157", "H 2.130 -1.337 0.752", "H 0.656 -2.832 1.975", "H 0.744 1.149 -1.581", "H 0.503 2.674 -1.840", "H -0.153 -1.283 -1.527", "H 0.349 0.587 1.880", "H 2.072 -0.768 -1.461", "H 1.586 -0.593 -2.917", "H 0.527 2.145 0.463", "H 0.024 2.737 1.812"]}, "run_times": ["search by a learned potential (OrbMol-v2) plus a model of solvation, 3 runs (11 to 23 atoms): 71 to 1,390 s each on 16 vCPUs (AMD EPYC).", "convergence of saddles, with the descents to their ends, by B3LYP-D4 in C-PCM water, in PySCF, 6 runs (23 atoms): 459 to 614 s each on 8 vCPUs (AMD EPYC, Intel Xeon).", "relaxation of the lowest candidates by B3LYP-D4 in C-PCM water, in PySCF, 5 runs (23 atoms): 261 to 428 s each on 8 vCPUs (AMD EPYC, Intel Xeon).", "vibrations by B3LYP-D4 in C-PCM water, in PySCF, 9 runs (23 atoms): 447 to 915 s each on 16 vCPUs (AMD EPYC, Intel Xeon).", "def2-TZVPD single points in PySCF, in four functionals in SMD water, and in ωB97M-V also in C-PCM and a vacuum, 17 runs (3 to 23 atoms): 18 to 1,206 s each on 4 vCPUs (AMD EPYC, Intel Xeon).", "relaxation of the lowest candidates by B3LYP-D4 in C-PCM water, in PySCF, 5 runs (3 to 12 atoms): 17 to 158 s each on 4 vCPUs (AMD EPYC).", "vibrations by B3LYP-D4 in C-PCM water, in PySCF, 5 runs (3 to 12 atoms): 7 to 235 s each on 4 vCPUs (AMD EPYC, Intel Xeon).", "search by a learned potential (OrbMol-v2) plus a model of solvation, 3 runs (3 to 8 atoms): 10 to 182 s each on 4 vCPUs (AMD EPYC)."]}